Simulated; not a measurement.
{"formula": "Sr2Rh2Cu15", "space_group": "R-3m", "property": "Bader charges", "method": {"name": "r²SCAN, with Bader's analysis of the density", "program": "our DFT code", "known_error": "In our tests on over 100 crystals, our DFT code's and VASP's mean charges of an element differed by 0.01 e in the median, and by about 0.3 e at most, in perchlorates, where our DFT code's match a calculation with all the electrons."}, "notes": ["Sites are numbered by element in the order of the structure's list, and are given only where an element's atoms differ by 0.05 e or more.", "A Bader charge is not an oxidation state: in a salt it's usually smaller, and in an alloy it also counts how the atoms share the space.", "Our own script averages the atoms' charges, and gives any maximum of the density on a bond between two like atoms of a non-metal or metalloid to those atoms.", "Electrons between the atoms, as in an electride, count as an atom's unless the density has a maximum there."], "values": {"mean_charges_e": {"Sr": 1.34, "Rh": -0.39, "Cu": -0.13}, "charges_of_unlike_sites_e": {"Cu1": -0.07, "Cu2": -0.09, "Cu3": -0.19}, "mean_basin_volumes_Å3": {"Sr": 16.8, "Rh": 16.5, "Cu": 13.5}}, "structure": {"cell": {"a": 8.637, "c": 12.527}, "sites": [["Sr", "6c", 0, 0, 0.3425], ["Rh", "6c", 0, 0, 0.1006], ["Cu", "9d", 0.5, 0, 0.5], ["Cu", "18f", 0.2871, 0, 0], ["Cu", "18h", 0.1639, 0.8361, 0.1785]], "relaxed_in": "r²SCAN", "starting_structure": "a calculated one from the Alexandria database"}, "ground_state": {"method": "r²SCAN", "program": "our DFT code", "energy_above_hull_meV_per_atom": 54, "magnetic_order": "none"}, "run_times": {"this_property": ["Our DFT code, r²SCAN single point with Bader charges (19 atoms, 400 k-points): 45 s on 16 vCPUs (Intel Xeon)."]}}